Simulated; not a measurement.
{"title": "Selective deposition: a molecule's loss from a full layer of SiMe₃(NMe₂) [(dimethylamino)trimethylsilane] on amorphous SiO₂ with 4.1 OH per nm², by heat", "notation": "A star marks what is bound to the surface. Where an atom or a bond is called the face's, it may be the layer's.", "scope": "Only a few sorts of loss were searched, and “the by-product” is whatever leaves the layer. The molecule's going back as it came isn't among them. A step that takes a proton of the face's was tried only for a molecule with one nearby. No other isomer of what leaves was searched.", "series": [{"series": "Selective deposition: a molecule's loss from a layer of SiMe₃(NMe₂) [(dimethylamino)trimethylsilane] on each surface, by heat", "what_changes": "the surface"}, {"series": "Selective deposition: a molecule's loss from a layer of each inhibitor on amorphous SiO₂ with 4.1 OH per nm², by heat", "what_changes": "the inhibitor"}], "method": {"slab": "The slab was cut from a glass that the learned potential PET-MAD-S 1.6 quenched from the melt, and that r²SCAN+rVV10 relaxed to zero stress. Its lower part is held, and the cut bonds there are capped with H or OH. That potential chose which silanols to condense, and annealed the top, and r²SCAN+rVV10 then chose among several forms. It carries a layer of SiC₃H₉ from SiMe₃(NMe₂), held by Si–O bonds, in place of some of the face's H (SiMe₃(NMe₂) + H* → SiC₃H₉* + C₂H₇N), with 4 in the cell, or 2.8 per nm². Learned potentials proposed that packing, and it's full by our own criterion. For each sort of loss up to three molecules were tried, from the half that the potential finds better held (or the nearest pairs, for a disulfide), and the easiest is given. A weaker one may go sooner, and the last ones later. For this record DFT relaxed all but the 34 held atoms of the slab's 149 (Si₃₃C₁₂H₄₄O₆₀), in a periodic cell of 12.05 by 12.04 Å at 91° (1.45 nm²) that is 30 Å high.", "dft": "Plane-wave PAW DFT, with a cutoff of 540 eV (around which the plane waves fade out), the Γ point alone, Gaussian smearing of 0.01 eV and a dipole correction. Each gas is one molecule in a box, at the same cutoff. Structures were converged on r²SCAN+rVV10's own forces, to 0.03 eV/Å unless a doubt says otherwise, by our optimiser, in which a learned potential only chooses the next point. Each energy is then a single point with a search for lower electronic states, magnetic ones included. The values in HSE06-D3(BJ), optB88-vdW, rev-vdW-DF2 and ωB97M-V are such single points on r²SCAN+rVV10's structures, and not those methods' own minima or saddles.", "search_for_reactions": "The sorts of reaction were chosen by rule, from the molecule's groups and the face's sites. Each was searched with the potential PET-MAD (PET-MAD-S 1.6, learned from r²SCAN without spin), with D3(BJ) added, from many conformers at a few sites of each kind, by climbing from half-made bonds and by driving them. DFT followed the likeliest paths of the likeliest sorts, going by their tops and by how firmly their products are held. A product is its own path's, and a lower one may lie at another site. A saddle has a negative curvature in DFT, and was followed down on both sides. No barrier was searched for between the layer and a path's own start. A lower path, or another reaction altogether, may exist.", "warnings": "The optimiser's points go through the program's interface for dynamics, which can warn of a trajectory's energy whenever the search jumps to an unrelated structure. A real change of electronic state at a given structure shows against its single point, and is then listed as a doubt.", "states": "All of these are r²SCAN+rVV10's, unless a key names another method. An atom's number is its place in the cell, and a bonded neighbour is any atom within about 1.3 times the sum of the covalent radii, which at a saddle can be a mere contact. Energies count from the surface before the step, with any arriving gas far away. An imaginary wavenumber is from DFT's curvature along a direction that the optimiser's model gave, so its size is a lower limit. A slab's gap and edges are those of the whole thin slab at its k-points, surface states and underside included, so they aren't the material's own. Where a molecule has no bound empty level, its LUMO is a state of its box. The dipole is the whole cell's, and is positive where its positive end is on top. Positions are those of the molecule and the atoms that hold it, with the vacuum along +z."}, "known_errors": ["This method's transition states missed our check against measurements: r²SCAN+rVV10 put 18 of 19, mostly of small molecules on silicon and metals, lower against the gas than experiments do, and was off by 0.38 eV on average (76% of their mean size, or 3.7 decades in a rate at 250 °C), and rev-vdW-DF2 by 0.30 eV (59%). A second check judged r²SCAN+rVV10's mean errors by pass marks that we fixed beforehand. Its measurements are mostly of small molecules, and its desorptions mostly of weakly bound ones, near 200 K. The 55 free-energy barriers to desorption from metals were 22% off, mostly too high, which passes, but is no better than guessing one value for all (rev-vdW-DF2 was 30% off, mostly too low, and misses). Without Au and Ag r²SCAN+rVV10's error is 32%, which would miss. The 31 on bare oxides and graphite were 18% off, which passes (rev-vdW-DF2 was 29% off, and misses). The 20 prefactors of desorption were 1.5 decades off, mostly too high, which only just passes, but is no better than guessing one value for all. The 16 free-energy barriers to a first reaction on metals were 26% off, mostly too low, which misses (rev-vdW-DF2 was 26% off, mostly too low, and misses). The 14 free-energy barriers to a layer's decomposition on metals were 51% off, mostly too high, which misses, and is no better than guessing one value for all (rev-vdW-DF2 was 50% off, and misses). The worst was four times too high, in a perfect layer that left its fragments no free site, and 3 more layers gave no value. The 10 chances that a precursor reacts at a collision were 4.2 decades off, too high in 8, which misses, and is no better than guessing one value for all (rev-vdW-DF2 was 4.0 decades off, too high in 8, and misses). About half of those references are our estimates from the dose that saturates a face, whereas the calculation is for its best site. The 12 chances that H₂ or CH₄ reacts at a collision with a metal were 1.6 decades off, too high in 12, which passes (rev-vdW-DF2 was 1.0 decades off, too high in 10, and passes). The 43 full layers' densities were 27% off, which misses. On metals the outcome was right for 42 of 43 molecules that react on heating, and 18 of 27 that leave whole, which misses. Another 5 of its slowest cases hadn't ended. No rate was checked for a precursor of Mo, Ru or Hf, on a native oxide, or for any precursor on a layer.", "Outside the rates, energies are electronic ones, extrapolated to no smearing, with no zero-point, thermal or entropy terms and no spin–orbit coupling. They hold for this slab and coverage, and the slab's size wasn't varied for this case.", "The layer is one small, perfect patch, and its neighbours' rearranging adds noise to every energy. A molecule beside a gap, a step or an earlier loss may go much sooner. One that has made further bonds to the face or to its neighbours, which this layer leaves out, may go much later.", "These are calculated steps on ideal slabs, and no forecast of whether or where a film grows, even where the methods agree. A rule that we built on such steps called 22 of 50 published cases of selective deposition rightly (44%), where always saying “no selectivity” gets 25.", "The SiO₂ slab isn't in its lowest form. The values here count from the slab as it was prepared, unless they say otherwise."], "doubts": ["This is one patch of 1.5 nm² of one glass, whose sites differ from each other and from other patches'. It has strained small rings, and hollows about 5 Å deep.", "Some of these results are doubtful; see the notes after them."], "reactions": [{"sort": "leaving with a proton of the face's", "equation": "C₃H₉OSi* + H* → C₃H₁₀OSi", "reacting_bonds": {"where_the_path's_search_began": "with the proton of an OH bonded to one Si, for the second molecule that was tried", "bonds_to_form": ["H95–O96", "O94–Si74"], "bonds_to_break": ["O94–H95", "O96–Si74"]}, "outcome": "Two saddles were found on the path. Another proposed path has a saddle 0.28 eV lower in r²SCAN+rVV10, but was passed over, as its product was poorer or its other stages higher or not found.", "doubts": ["Some of these results are doubtful; see the notes after them."], "values": [{"quantity": "energy of the highest saddle, from the surface before it", "eV": {"r²SCAN+rVV10": 1.49, "HSE06-D3(BJ)": 1.59, "optB88-vdW": 1.46, "rev-vdW-DF2": 1.39, "ωB97M-V": 1.52}, "agreement": "The slab's 5 methods with dispersion agree on the sign, and span 0.20 eV, or 13% of r²SCAN+rVV10's value."}, {"quantity": "reaction energy with all the products on the surface, from the surface before it", "eV": {"r²SCAN+rVV10": 1.48, "HSE06-D3(BJ)": 1.56, "optB88-vdW": 1.36, "rev-vdW-DF2": 1.33, "ωB97M-V": 1.45}, "agreement": "The slab's 5 methods with dispersion agree on the sign, and span 0.23 eV, or 16% of r²SCAN+rVV10's value."}, {"quantity": "reaction energy with the by-product in the gas, from the surface before it", "eV": {"r²SCAN+rVV10": 2.16, "HSE06-D3(BJ)": 2.31, "optB88-vdW": 2.21, "rev-vdW-DF2": 1.95, "ωB97M-V": 2.17}, "agreement": "The slab's 5 methods with dispersion agree on the sign, and span 0.36 eV, or 17% of r²SCAN+rVV10's value."}, {"quantity": "desorption energy of the by-product, which includes the surface's relaxation afterwards, with no barrier searched for", "eV": {"r²SCAN+rVV10": 0.68, "HSE06-D3(BJ)": 0.74, "optB88-vdW": 0.84, "rev-vdW-DF2": 0.62, "ωB97M-V": 0.72}, "agreement": "The slab's 5 methods with dispersion agree on the sign, and span 0.22 eV, or 32% of r²SCAN+rVV10's value."}], "notes": ["Where two minima follow each other on the path, the saddle between them wasn't located. They can differ in conformation or in bonding."], "states": [{"state": "the path's start", "is": "a minimum", "energy_eV": 0.2, "lengths_Å": {"H95–O96": 1.67, "O94–Si74": 3.36, "O94–H95": 0.97, "O96–Si74": 1.61}}, {"state": "saddle 1", "is": "a saddle", "energy_eV": 1.48, "lengths_Å": {"H95–O96": 1.06, "O94–Si74": 2.03, "O94–H95": 1.43, "O96–Si74": 1.75}, "angles_deg": {"O94–H95–O96": 129, "Si74–O96–H95": 88, "H95–O94–Si74": 69, "O96–Si74–O94": 73}, "imaginary_wavenumber_per_cm": 327, "bonded_neighbours_Å": {"Si74": "O78 1.63, O63 1.65, O77 1.68, O96 1.75, O94 2.03", "O94": "Si72 1.61, Si74 2.03", "H95": "O96 1.06", "O96": "H95 1.06, Si111 1.73, Si74 1.75"}, "bader_charges_e": {"Si74": 3.35, "O94": -1.58, "H95": 0.65, "O96": -1.57}, "gap_eV": {"r²SCAN+rVV10": 5.8, "HSE06-D3(BJ)": 6.56}, "dipole_e_Å": 0.5}, {"state": "intermediate 1", "is": "a minimum", "energy_eV": 1.09, "lengths_Å": {"H95–O96": 1.01, "O94–Si74": 1.77, "O94–H95": 2.26, "O96–Si74": 1.81}}, {"state": "intermediate 2", "is": "a minimum", "energy_eV": 1.09, "lengths_Å": {"H95–O96": 1.01, "O94–Si74": 1.76, "O94–H95": 2.26, "O96–Si74": 1.82}}, {"state": "saddle 2", "is": "a saddle", "energy_eV": 1.49, "lengths_Å": {"H95–O96": 0.97, "O94–Si74": 1.66, "O94–H95": 2.51, "O96–Si74": 2.73}, "angles_deg": {"O94–H95–O96": 92, "Si74–O96–H95": 98, "H95–O94–Si74": 90, "O96–Si74–O94": 72}, "imaginary_wavenumber_per_cm": 45, "bonded_neighbours_Å": {"Si74": "O63 1.63, O78 1.63, O94 1.66, O77 1.66", "O94": "Si72 1.63, Si74 1.66", "H95": "O96 0.97", "O96": "H95 0.97, Si111 1.67"}, "bader_charges_e": {"Si74": 3.34, "O94": -1.67, "H95": 0.62, "O96": -1.46}, "gap_eV": {"r²SCAN+rVV10": 5.54, "HSE06-D3(BJ)": 6.45}, "dipole_e_Å": 0.26}, {"state": "the path's end", "is": "a minimum", "energy_eV": 1.48, "lengths_Å": {"H95–O96": 0.97, "O94–Si74": 1.65, "O94–H95": 2.6, "O96–Si74": 3.15}, "bonded_neighbours_Å": {"Si74": "O78 1.62, O63 1.62, O94 1.65, O77 1.66", "O94": "Si72 1.64, Si74 1.65", "H95": "O96 0.97", "O96": "H95 0.97, Si111 1.65"}, "bader_charges_e": {"Si74": 3.35, "O94": -1.67, "H95": 0.62, "O96": -1.46}, "gap_eV": {"r²SCAN+rVV10": 5.34, "HSE06-D3(BJ)": 6.28}, "dipole_e_Å": 0.18}, {"state": "the surface after the step", "is": "a minimum", "lengths_Å": {"O94–Si74": 1.64}, "bonded_neighbours_Å": {"Si74": "O78 1.62, O63 1.62, O94 1.64, O77 1.66", "O94": "Si74 1.64, Si72 1.65"}, "bader_charges_e": {"Si74": 3.35, "O94": -1.67}, "gap_eV": {"r²SCAN+rVV10": 5.78, "HSE06-D3(BJ)": 6.66}, "band_edges_from_the_vacuum_eV": {"r²SCAN+rVV10": {"highest_filled": -7.03, "lowest_empty": -1.25}, "HSE06-D3(BJ)": {"highest_filled": -7.69, "lowest_empty": -1.03}}, "dipole_e_Å": 0.16}, {"state": "the leaving gas", "is": "a molecule of SiC₃H₁₀O", "lengths_Å": {"H95–O96": 0.96}, "bonded_neighbours_Å": {"H95": "O96 0.96", "O96": "H95 0.96, Si111 1.66"}, "bader_charges_e": {"H95": 0.58, "O96": -1.43}, "homo_lumo_gap_eV": {"r²SCAN+rVV10": 6.58, "HSE06-D3(BJ)": 6.97}}], "positions_Å": {"saddle 2": "O63 6.87 2.85 13.10; Si72 8.35 5.38 14.66; Si74 7.42 2.38 14.56; O77 6.21 1.33 15.01; O78 8.63 1.29 14.58; O94 8.19 3.79 14.99; H95 6.11 4.60 16.15; O96 5.81 3.69 16.33; Si111 6.13 3.20 17.89; C112 5.00 1.76 18.25; H113 5.08 1.02 17.45; H114 5.26 1.28 19.19; H115 3.96 2.08 18.30; C116 7.92 2.68 18.05; H117 8.19 1.86 17.38; H118 8.13 2.34 19.07; H119 8.59 3.52 17.83; C120 5.82 4.64 19.04; H121 5.93 4.35 20.09; H122 4.82 5.05 18.91; H123 6.54 5.44 18.85", "the surface after the step": "O63 6.92 2.87 13.06; Si72 8.26 5.43 14.72; Si74 7.44 2.41 14.53; O77 6.20 1.41 15.00; O78 8.67 1.36 14.59; O94 7.95 3.85 15.11"}, "notes_on_the_results": {"doubts": ["Its top has no imaginary vibration among the atoms that were moved, so it's very flat, or needs more of the face to move."]}}], "rates": {"about": "Rates are by transition-state theory, from each named method's energies on r²SCAN+rVV10's structures, with a value for each temperature. The spread is the range of the methods' logarithms. rev-vdW-DF2 and optB88-vdW are close kin, so their agreement shows little. Gases are ideal, with their translation, rigid rotation, symmetry number and spin. Calculated vibrations are r²SCAN+rVV10's harmonic ones, of the whole molecule and of the surface's light atoms that it engages. A small imaginary one counts as real, and any under 50 cm⁻¹ is raised to that. Estimated vibrations come from a rule of ours, which turns a gas's rigid motions into soft vibrations and is fitted to calculated ones, so their prefactors are only typical ones. On 919 calculated states, most of them outside that fit, it misses the free energy's thermal part by 12% on average (about 13-fold in a rate at 280 °C), and by far more with bulky ligands, so it's shifted to match a like calculated state where there is one. Every site is taken to cover 0.2 nm², to match the calculated one, to ignore its neighbours and to trap each molecule that strikes it while it's empty. Desorption follows from that by detailed balance. “At once” marks a constant over kT/h, about 10¹³ s⁻¹, where this theory fails and no spread is given. A reaction's rate is how fast an unreacted site is converted for good, if that were its only reaction. A layer's group that leaves as a molecule counts as lost only once it's in the gas. Tunnelling, other conformers and a weakly bound molecule's free gliding are left out, so the spread isn't the whole error. These are single steps on an ideal face, and not rates of growth.", "celsius": [150, 250, 350, 450], "reactions": [{"equation": "C₃H₉OSi* + H* → C₃H₁₀OSi", "vibrations": "calculated and estimated", "over_its_transition_state": {"log10_prefactor_per_second_at_250_C": 13.5, "arrhenius_activation_energy_eV_at_250_C": {"r²SCAN+rVV10": 1.53, "rev-vdW-DF2": 1.44, "optB88-vdW": 1.51, "HSE06-D3(BJ)": 1.63, "ωB97M-V": 1.56}, "log10_rate_constant_per_second": {"r²SCAN+rVV10": [-4.8, -1.3, 1.1, 2.8], "rev-vdW-DF2": [-3.6, -0.4, 1.9, 3.5], "optB88-vdW": [-4.5, -1.0, 1.3, 3.0], "HSE06-D3(BJ)": [-5.9, -2.2, 0.3, 2.1], "ωB97M-V": [-5.1, -1.6, 0.8, 2.6], "spread": [2.3, 1.8, 1.6, 1.4]}}, "log10_reverse_rate_constant_per_second": {"r²SCAN+rVV10": [11.3, 11.4, 11.5, 11.5], "rev-vdW-DF2": [10.6, 10.9, 11.0, 11.2], "optB88-vdW": [10.2, 10.5, 10.7, 10.9], "HSE06-D3(BJ)": [11.1, 11.2, 11.3, 11.4], "ωB97M-V": [10.5, 10.8, 11.0, 11.1], "spread": [1.1, 0.9, 0.8, 0.6]}, "desorption_of_its_by_product": {"log10_prefactor_per_second_at_250_C": 17.3, "arrhenius_activation_energy_eV_at_250_C": {"r²SCAN+rVV10": 0.57, "rev-vdW-DF2": 0.5, "optB88-vdW": 0.73, "HSE06-D3(BJ)": 0.63, "ωB97M-V": 0.61}, "log10_rate_constant_per_second": {"r²SCAN+rVV10": [10.5, 11.8, 12.7, "at once"], "rev-vdW-DF2": [11.3, 12.5, "at once", "at once"], "optB88-vdW": [8.6, 10.3, 11.4, 12.2], "HSE06-D3(BJ)": [9.8, 11.3, 12.2, 12.9], "ωB97M-V": [10.1, 11.5, 12.4, 13.0], "spread": [2.7, 2.2, null, null]}}, "log10_rate_per_site_per_second": {"r²SCAN+rVV10": [-5.6, -1.4, 1.1, 2.8], "rev-vdW-DF2": [-3.7, -0.4, 1.9, 3.5], "optB88-vdW": [-6.0, -1.5, 1.2, 3.0], "HSE06-D3(BJ)": [-7.2, -2.5, 0.2, 2.1], "ωB97M-V": [-5.7, -1.7, 0.8, 2.6], "spread": [3.5, 2.1, 1.7, 1.4]}}]}, "notes_on_the_results": {"doubts": ["The step C₃H₉OSi* + H* → C₃H₁₀OSi uses up a cell's 2 remaining acidic H, so by itself it can take at most 2 of its 4 molecules, and only thins the layer.", "The layer is crowded, in that its weakest molecule gains 0.4 eV less than a lone one in r²SCAN+rVV10. Any one molecule's loss can relieve that, so a fast loss may only thin the layer."]}, "run_times": ["r²SCAN+rVV10 relaxation, with the learned potential PET-MAD choosing the steps, 2 runs (134 to 149 atoms): 51 to 61 s each on 16 vCPUs (AMD EPYC).", "r²SCAN+rVV10 single point, with a search for lower electronic states, 8 runs (134 to 149 atoms): 57 to 106 s each on 16 vCPUs (AMD EPYC, Intel Xeon).", "search for the step's paths with the learned potential PET-MAD and D3(BJ) (149 atoms): 3,455 s on 32 vCPUs (Intel Xeon).", "r²SCAN+rVV10 search for saddles and their ends in the DFT code, with the learned potential PET-MAD choosing the steps (149 atoms): 1,096 s on 16 vCPUs (AMD EPYC).", "r²SCAN+rVV10 relaxation of a molecule in the DFT code, with the learned potential PET-MAD choosing the steps (15 atoms): 39 s on 8 vCPUs (AMD EPYC).", "r²SCAN+rVV10 single point of a molecule in the DFT code, with a search for lower electronic states (15 atoms): 51 s on 8 vCPUs (AMD EPYC).", "rev-vdW-DF2 single point of a molecule in the DFT code, with a search for lower electronic states (15 atoms): 32 s on 8 vCPUs (AMD EPYC).", "optB88-vdW single point of a molecule in the DFT code, with a search for lower electronic states (15 atoms): 33 s on 8 vCPUs (AMD EPYC).", "HSE06-D3(BJ) single point of a molecule in the DFT code, with a search for lower electronic states (15 atoms): 45 s on 8 vCPUs (AMD EPYC).", "ωB97M-V single point of a molecule in the DFT code, with a search for lower electronic states (15 atoms): 107 s on 8 vCPUs (AMD EPYC).", "rev-vdW-DF2 single point, with a search for lower electronic states (149 atoms): 51 s on 16 vCPUs (AMD EPYC).", "optB88-vdW single point, with a search for lower electronic states (149 atoms): 56 s on 16 vCPUs (AMD EPYC).", "HSE06-D3(BJ) single point, with a search for lower electronic states (149 atoms): 14 s on one H200.", "ωB97M-V single point, with a search for lower electronic states (149 atoms): 33 s on one H200.", "rev-vdW-DF2 single points on 4 structures in the DFT code, with a search for lower electronic states (149 atoms): 197 s on 16 vCPUs (AMD EPYC).", "optB88-vdW single points on 4 structures in the DFT code, with a search for lower electronic states (149 atoms): 162 s on 16 vCPUs (AMD EPYC).", "HSE06-D3(BJ) single points on 4 structures in the DFT code, with a search for lower electronic states (149 atoms): 71 s on one H200.", "ωB97M-V single points on 4 structures in the DFT code, with a search for lower electronic states (149 atoms): 128 s on one H200.", "r²SCAN+rVV10 force constants by finite differences in the DFT code, 9 runs (134 to 149 atoms): 167 to 835 s each on 16 vCPUs (AMD EPYC, Intel Xeon).", "r²SCAN+rVV10 force constants by finite differences in the DFT code (15 atoms): 592 s on 8 vCPUs (AMD EPYC)."]}